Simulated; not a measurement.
{"formula": "CuAlO2", "space_group": "R-3m", "property": "core-level binding energy in X-ray photoemission", "of": {"line": "O 1s"}, "method": {"name": "HSE06 without the valence electrons' spin–orbit coupling, with a core electron taken out of one atom in a supercell of 64 atoms, and the valence electrons relaxed (ΔSCF)", "program": "dft", "known_error": "In our tests without moments, this calculation in HSE06 missed 25 measured lines of B to Ti by 0.45 eV on average, mostly on the low side."}, "notes": ["The hole leaves the supercell charged. The DFT code adds 0.46 eV for its periodic images, with the electrons' permittivity of 4.2 to 5.8 that it gives in r²SCAN.", "Counted from the valence band's top, an energy tells as much of that top as of the atom's charge, and a spectrum that is counted from the Fermi level would lie higher.", "The energies are the calculation's own, with no measured line to set their scale. In the supercell, the DFT code's search for a lower state of the electrons was off. Satellites, vibrations and surfaces are left out.", "The remaining notes are on the crystal's structure and ground state.", "r²SCAN puts Cu's and Ag's filled d levels too high, so such a compound's gap is typically 0.8 to 1.5 eV too narrow, and can close."], "values": {"binding_energy_from_the_valence_band_top_eV": 529.17, "counted_from": "the valence band's top"}, "structure": {"cell": {"a": 2.845, "c": 16.943}, "sites": [["Cu", "3a", 0, 0, 0], ["Al", "3b", 0, 0, 0.5], ["O", "6c", 0, 0, 0.1098]], "relaxed_in": "r²SCAN", "starting_structure": "a calculated one from the Materials Project"}, "ground_state": {"method": "r²SCAN", "program": "dft", "energy_above_hull_meV_per_atom": 0, "magnetic_order": "none"}, "notes_on_the_results": {"notes": ["The same calculation in plain r²SCAN gives 530.67 eV. Part of that difference is the core's own, and alike in all of the element's crystals."]}, "run_times": {"this_property": ["HSE06 single point (4 atoms, 144 k-points): 6 s on 16 vCPUs (AMD EPYC).", "r²SCAN DFPT permittivity and Born charges with their ground state (4 atoms, 500 k-points, 500-point k-mesh for the density and further k-points of its own for the field's response): 12 s on 4 vCPUs (AMD EPYC).", "pydefect, image-charge correction: 2 s on 4 vCPUs (AMD EPYC).", "HSE06 ΔSCF core-level binding energy from a ground state and a spin-polarised core-hole run (64 atoms, 9 k-points): 8.1 min on 16 vCPUs (AMD EPYC).", "r²SCAN single point (4 atoms, 144 k-points): 4 s on 4 vCPUs (AMD EPYC).", "r²SCAN ΔSCF core-level binding energy from a ground state and a spin-polarised core-hole run (64 atoms, 9 k-points): 28 s on 16 vCPUs (AMD EPYC).", "Together these used 2.3 vCPU-hours."]}}